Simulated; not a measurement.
{"formula": "C10H7Br3N2O", "space_group": "P-1", "property": "electric field gradients and quadrupole couplings", "method": {"name": "r²SCAN+rVV10", "program": "dft", "known_error": "In our tests on 74 crystals, 83 quadrupole couplings of various elements lay typically 10% from the measured ones, and within 25% four times in five, though small ones can be far off."}, "notes": ["The gradients are for atoms at rest. Vzz is the tensor's principal value of largest size. A coupling is the size of eQVzz/h, for the isotope's tabulated quadrupole moment Q (Stone, IAEA, INDC(NDS)-0833, 2021). A site's number counts its element's sites in the structure's order.", "Our tests had no ²H, and no ¹⁴N in a molecule. Where water or a CH₃, NH₃ or NH₄ group turns, a measured coupling is an average, and can be far smaller.", "The remaining notes are on the crystal's structure and ground state.", "In a crystal of molecules, the gap in r²SCAN+rVV10 was typically 35 to 45% narrower than by G₀W₀ in our tests."], "caution": "Some of these results are doubtful; see the notes after them.", "values": {"sites": {"C1": {"Vzz_1e21_V_per_m2": 4.63, "asymmetry": 0.35}, "C2": {"Vzz_1e21_V_per_m2": 4.55, "asymmetry": 0.41}, "C3": {"Vzz_1e21_V_per_m2": 2.54, "asymmetry": 0.19}, "C4": {"Vzz_1e21_V_per_m2": -1.8, "asymmetry": 0.55}, "C5": {"Vzz_1e21_V_per_m2": 2.38, "asymmetry": 0.74}, "C6": {"Vzz_1e21_V_per_m2": -2.54, "asymmetry": 0.32}, "C7": {"Vzz_1e21_V_per_m2": 2.77, "asymmetry": 0.34}, "C8": {"Vzz_1e21_V_per_m2": 2.94, "asymmetry": 0.34}, "C9": {"Vzz_1e21_V_per_m2": -3.48, "asymmetry": 0.43}, "C10": {"Vzz_1e21_V_per_m2": 2.84, "asymmetry": 0.32}, "H1": {"Vzz_1e21_V_per_m2": 2.74, "asymmetry": 0.04, "isotope": "2H", "quadrupole_coupling_size_MHz": 0.189, "highest_NQR_line_MHz": 0.144}, "H2": {"Vzz_1e21_V_per_m2": 2.83, "asymmetry": 0.04, "isotope": "2H", "quadrupole_coupling_size_MHz": 0.195, "highest_NQR_line_MHz": 0.148}, "H3": {"Vzz_1e21_V_per_m2": 2.75, "asymmetry": 0.03, "isotope": "2H", "quadrupole_coupling_size_MHz": 0.19, "highest_NQR_line_MHz": 0.144}, "H4": {"Vzz_1e21_V_per_m2": 2.74, "asymmetry": 0.02, "isotope": "2H", "quadrupole_coupling_size_MHz": 0.19, "highest_NQR_line_MHz": 0.143}, "H5": {"Vzz_1e21_V_per_m2": 2.73, "asymmetry": 0.06, "isotope": "2H", "quadrupole_coupling_size_MHz": 0.189, "highest_NQR_line_MHz": 0.144}, "H6": {"Vzz_1e21_V_per_m2": 2.85, "asymmetry": 0.04, "isotope": "2H", "quadrupole_coupling_size_MHz": 0.197, "highest_NQR_line_MHz": 0.15}, "H7": {"Vzz_1e21_V_per_m2": 2.86, "asymmetry": 0.07, "isotope": "2H", "quadrupole_coupling_size_MHz": 0.198, "highest_NQR_line_MHz": 0.152}, "O": {"Vzz_1e21_V_per_m2": 23.1, "asymmetry": 0.83, "isotope": "17O", "quadrupole_coupling_size_MHz": 14.3, "highest_NQR_line_MHz": 3.9}, "N1": {"Vzz_1e21_V_per_m2": -9.03, "asymmetry": 0.18, "isotope": "14N", "quadrupole_coupling_size_MHz": 4.46, "highest_NQR_line_MHz": 3.54}, "N2": {"Vzz_1e21_V_per_m2": 2.8, "asymmetry": 0.18, "isotope": "14N", "quadrupole_coupling_size_MHz": 1.39, "highest_NQR_line_MHz": 1.1}, "Br1": {"Vzz_1e21_V_per_m2": 75.8, "asymmetry": 0.01, "Vzz_axis": "towards a neighbouring C", "isotope": "79Br", "quadrupole_coupling_size_MHz": 566, "highest_NQR_line_MHz": 283}, "Br2": {"Vzz_1e21_V_per_m2": 76.3, "asymmetry": 0.1, "Vzz_axis": "towards a neighbouring C", "isotope": "79Br", "quadrupole_coupling_size_MHz": 570, "highest_NQR_line_MHz": 285}, "Br3": {"Vzz_1e21_V_per_m2": 75.1, "asymmetry": 0.16, "Vzz_axis": "towards a neighbouring C", "isotope": "79Br", "quadrupole_coupling_size_MHz": 560, "highest_NQR_line_MHz": 281}}}, "structure": {"cell": {"a": 7.353, "b": 7.694, "c": 10.259, "alpha": 100.14, "beta": 92.89, "gamma": 95.28}, "sites": [["C", "2i", 0.0332, 0.1695, 0.3677], ["C", "2i", 0.0704, 0.5166, 0.2623], ["C", "2i", 0.1054, 0.1838, 0.2365], ["C", "2i", 0.1217, 0.3478, 0.1908], ["C", "2i", 0.2175, 0.0396, 0.0489], ["C", "2i", 0.2403, 0.197, 0.9958], ["C", "2i", 0.2683, 0.8818, 0.9741], ["C", "2i", 0.3148, 0.2002, 0.8734], ["C", "2i", 0.3379, 0.8873, 0.8532], ["C", "2i", 0.3635, 0.0449, 0.8018], ["H", "2i", 0.0098, 0.9685, 0.6295], ["H", "2i", 0.0201, 0.4994, 0.6598], ["H", "2i", 0.015, 0.5957, 0.1949], ["H", "2i", 0.074, 0.7465, 0.6025], ["H", "2i", 0.2519, 0.7615, 0.0151], ["H", "2i", 0.3352, 0.3249, 0.8385], ["H", "2i", 0.4235, 0.0434, 0.7075], ["O", "2i", 0.2096, 0.4952, 0.0254], ["N", "2i", 0.15, 0.034, 0.1686], ["N", "2i", 0.1895, 0.3523, 0.0702], ["Br", "2i", 0.2324, 0.2416, 0.5095], ["Br", "2i", 0.2882, 0.671, 0.3564], ["Br", "2i", 0.4051, 0.6764, 0.7499]], "relaxed_in": "r²SCAN+rVV10", "starting_structure": "a measured one from the Crystallography Open Database"}, "ground_state": {"method": "r²SCAN+rVV10", "program": "dft", "energy_above_hull_meV_per_atom": 366, "magnetic_order": "none"}, "notes_on_the_results": {"notes": ["By Löwdin's projections, Br1's p orbital along the axis of Vzz holds 1.22 electrons, and the two across it 1.96 each on average; Br2's p orbital along the axis of Vzz holds 1.22 electrons, and the two across it 1.97 each on average; Br3's p orbital along the axis of Vzz holds 1.19 electrons, and the two across it 1.94 each on average. These counts move charge from anions to cations, so they compare only between sites with like neighbours, and to about 0.03 electron. In our tests such counts followed large changes of a gradient, but not always those of about 10%.", "Where the asymmetry is near 1, Vzz's sign and axis say little."]}, "run_times": {"this_property": ["r²SCAN+rVV10 single point with electric field gradients (46 atoms, 72 k-points): 26 s on 16 vCPUs (Intel Xeon).", "r²SCAN+rVV10 single point (46 atoms, 72 k-points): 30 s on 16 vCPUs (Intel Xeon).", "Together these used 15 vCPU-minutes."]}}